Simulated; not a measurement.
{"formula": "Zn12Bi", "space_group": "I4/mmm", "property": "plasma frequency and Fermi velocity", "method": {"name": "r²SCAN", "program": "The DFT code and BoltzTraP2 26.3.1", "known_error": "In our tests on 28 metals, its plasma frequencies missed the measured ones by 13% in the median and were mostly too high, most of all in the magnets Fe and FeSn, at 1.7 and 2.6 times the measured."}, "notes": ["BoltzTraP2 interpolated the bands from 1765 irreducible k-points. The sums over the Fermi surface are at 300 K, without spin–orbit coupling. The plasma frequency is Drude's, unscreened. All electrons are taken to have one mean free path λ, which isn't calculated. Correlations that make electrons heavier are left out."], "values": {"plasma_frequency_eV": 6.81, "rms_fermi_velocity_1e5_m_per_s": 9.56, "resistivity_times_mean_free_path_1e-16_ohm_m2": 10.9, "lowest_plasma_frequency_eV": 6.68, "highest_plasma_frequency_eV": 7.06, "resistivity_times_mean_free_path_along_best_axis_1e-16_ohm_m2": 10.8, "resistivity_times_mean_free_path_along_worst_axis_1e-16_ohm_m2": 11.0}, "structure": {"cell": {"a": 8.927, "c": 5.167}, "sites": [["Zn", "8f", 0.25, 0.25, 0.25], ["Zn", "8i", 0.3551, 0, 0], ["Zn", "8j", 0.2695, 0.5, 0], ["Bi", "2a", 0, 0, 0]], "relaxed_in": "r²SCAN", "starting_structure": "a calculated one from the Alexandria database"}, "ground_state": {"method": "r²SCAN", "program": "dft", "energy_above_hull_meV_per_atom": 95, "magnetic_order": "none"}, "notes_on_the_results": {"notes": ["The plasma frequency is 6.68 eV in the ab plane and 7.06 along c, with a root mean square of 6.81. On their own k-mesh, these sums have 0.31 states per eV and atom at the Fermi level.", "The resistivity times λ is 11.0 × 10⁻¹⁶ Ω m² in the ab plane and 10.8 along c, with a harmonic mean of 10.9."]}, "run_times": {"this_property": ["r²SCAN single point with band energies (13 atoms, 256 k-points, bands at 46 k-points): 49 s on 4 vCPUs (Intel Xeon).", "r²SCAN single point with band energies, 9 runs (13 atoms, 256 k-points): from 9 s (bands at 265 k-points) to 32 s (bands at 320 k-points) on 16 vCPUs (AMD EPYC), summing to 3.4 min.", "BoltzTraP2, band interpolation and Boltzmann transport, 5 runs (13 atoms): from 9 s (7 bands, 46 irreducible k-points) to 29 s (8 bands, 1,765 irreducible k-points) on 4 vCPUs (AMD EPYC), summing to 80 s.", "Together these used 62 vCPU-minutes."]}}